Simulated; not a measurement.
{"formula": "Li4PbSnO6", "space_group": "C2", "property": "Bader charges", "method": {"name": "r²SCAN, with Bader's analysis of the density", "program": "our DFT code", "known_error": "In our tests on over 100 crystals, our DFT code's and VASP's mean charges of an element differed by 0.01 e in the median, and by about 0.3 e at most, in perchlorates, where our DFT code's match a calculation with all the electrons."}, "notes": ["A Bader charge is not an oxidation state: in a salt it's usually smaller, and in an alloy it also counts how the atoms share the space.", "Our own script averages the atoms' charges, and gives any maximum of the density on a bond between two like atoms of a non-metal or metalloid to those atoms.", "The values leave out spin–orbit coupling.", "The remaining notes are on the crystal's structure and ground state.", "The gap in r²SCAN is typically 20 to 30% too narrow, by our tests."], "structure": {"cell": {"a": 5.389, "b": 9.347, "c": 5.264, "beta": 109.71}, "sites": [["Li", "2a", 0, 0, 0], ["Li", "2a", 0, 0.3123, 0], ["Li", "2a", 0, 0.6694, 0], ["Li", "2b", 0, 0.1578, 0.5], ["Pb", "2b", 0, 0.491, 0.5], ["Sn", "2b", 0, 0.8251, 0.5], ["O", "4c", 0.2381, 0.8269, 0.2625], ["O", "4c", 0.232, 0.6648, 0.7428], ["O", "4c", 0.2419, 0.9811, 0.7391]], "relaxed_in": "r²SCAN", "starting_structure": "a calculated one from the Open Quantum Materials Database"}, "values": {"mean_charges_e": {"Li": 0.91, "Pb": 2.06, "Sn": 2.48, "O": -1.36}, "mean_basin_volumes_Å3": {"Li": 3.2, "Pb": 13.2, "Sn": 9.7, "O": 14.8}}, "ground_state": {"method": "r²SCAN", "program": "our DFT code", "energy_above_hull_meV_per_atom": 10, "magnetic_order": "none"}, "run_times": {"this_property": ["Our DFT code, r²SCAN single point with Bader charges (12 atoms, 288 k-points): 35 s on 4 vCPUs (Intel Xeon)."]}}